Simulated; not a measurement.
{"molecule": "WH3", "what": "How tungsten trihydride ionises, takes up an electron and breaks into ions, in the gas", "formula": "H3W", "about": "Each species is calculated as one molecule in vacuum, in its lowest form found. Molecules are chosen to fill series, and some have never been made.", "series": ["The ions of MH3, in the gas", "The ions of WH2X, in the gas", "The ions of WX3, in the gas", "The ions of WCp₃₋ₙHₙ, in the gas", "The ions of WHₙ, in the gas", "The ions of WH₃₋ₙFₙ, in the gas", "The ions of WH₃₋ₙClₙ, in the gas", "Ions by the loss of H from MH3, in the gas", "Ions by the loss of H from WH2X, in the gas", "Ions by the loss of X from WH2X, in the gas", "Ions by the loss of X from WX3, in the gas", "Ions by the loss of H from WCp₃₋ₙHₙ, in the gas", "Ions by the loss of H from WHₙ, in the gas", "Ions by the loss of H from WH₃₋ₙFₙ, in the gas", "Ions by the loss of H from WH₃₋ₙClₙ, in the gas"], "method": {"program": "PySCF 2.15.1, with density fitting. Our own code converges most of its orbitals, by direct minimisation, moves the atoms, and does some of its sums in a faster order.", "structures": "Relaxed in ωB97X-D3(BJ) and def2-TZVP (def2-SVP on C and H past 12 atoms), with core potentials beyond Kr, and with diffuse s and p functions for an anion. Differences of its forces gave the harmonic vibrations. Hirshfeld's charges and spins rest on spherical, spin-restricted Hartree–Fock atoms in their ground configurations, with fractional fillings.", "search": "A neutral's shapes, conformers and spins were searched with the learned potential OrbMol-v2, and then with DFT. Each ion was relaxed in its likely spins, first in def2-SVP, from the neutral's structure, from forms that the potential proposed and, with up to 8 atoms, from stretched and bent ones. It's the lowest form that any start reached, even if its bonds changed. Other isomers weren't searched for, and may lie lower.", "energies": "Differences of single points on those structures, with all electrons and scalar relativity (X2C), in x2c-TZVPPall with diffuse s, p and d functions (on H, x2c-TZVPall with a diffuse s). Each electronic state is the lowest found in ωB97X-D3(BJ), and the other methods start from it. Open shells are unrestricted, and so is a singlet where that was found to lower it. The main method is ωB97M-V, whose VV10 term is added after convergence, and B2GP-PLYP is a double hybrid. Each species has the spin that is lowest in ωB97M-V, unless all three other functionals put another lower. PBE0, and r²SCAN more so, tend to spread a hole or an extra electron too widely, which makes such ions too stable. An anion counts only if it holds its electron, in ωB97M-V and at its own structure, since the energy of one that doesn't depends on the basis.", "CCSD(T)": "On BHandHLYP's determinant of the same state, in x2c-QZVPPall with diffuse s to f functions (on H, x2c-TZVPPall with diffuse s and p). The empty orbitals are cut to the natural ones with fillings over about 10⁻⁴, and MP2 adds the rest. The valence is correlated, with the outer core of groups 1 to 12 and the filled d shell of groups 13 and 14. It isn't extrapolated to a complete basis.", "shared_terms": "Every method's value includes the same spin–orbit shift, from two-component X2C with Boettger's screening, in a split-valence basis, with 30% exact and 70% non-collinear Slater exchange, whose spin part is scaled where a transition metal's spin would otherwise change. In tests that scaling itself lowered a state by up to 0.14 eV (2% of an ionisation energy), and which states had it isn't recorded. The shift can also miss much of a degenerate level's lowering, which matters most in small radicals of heavy metals. Adiabatic values and thresholds are for 0 K, with the same unscaled zero-point energies. Vertical ones have none. An affinity is positive where the anion lies below the neutral."}, "checks_against_measurements": ["On 24 measured vertical ionisation energies of transition metals' compounds (d⁰ and d¹⁰ halides and oxides, metallocenes and two carbonyls), ωB97M-V is off by a mean of 0.22 eV (2.3%), which passes the limit of 5% that was set beforehand, as do its trends. It had no case like this one, so this counts as unchecked.", "On 23 measured adiabatic ionisation energies of transition metals' compounds (small oxides, carbonyls, Cp compounds and three monofluorides), ωB97M-V is off by a mean of 0.22 eV (2.9%), which passes the limit of 5% that was set beforehand, as do its trends. It had no case like this one, so this counts as unchecked.", "On 36 measured adiabatic electron affinities of transition metals' compounds (mostly oxides and carbonyls, with only two halides), ωB97M-V is off by a mean of 0.20 eV (9.8%), which passes the limit of 12% that was set beforehand, as do its trends. It had no case like this one, so this counts as unchecked.", "On 14 measured vertical detachment energies (two thirds of them of metal halides' closed-shell anions), ωB97M-V is off by a mean of 0.13 eV (2.7%), but that is too few to judge. It gave no value for 1 more. Its mean signed error is -2.0%, and its largest is 0.22 eV. Its differences between related molecules are 17% off, and 5 of the 5 that are clearly not zero have the right sign. The other methods' mean errors are PBE0-D3(BJ) 11.1% on 14, r²SCAN-D4 15.0% on 14, B2GP-PLYP-D3(BJ) 5.4% on 14, CCSD(T) 1.2% on 14.", "On 16 measured thresholds of dissociative ionisation (of halomethanes, three hydrides and three carbonyls), ωB97M-V is off by a mean of 0.25 eV (2.1%), which passes the limit of 3% that was set beforehand, as do its trends. It had no case like this one, so this counts as unchecked.", "Vertical affinities and the other thresholds have no check of their own."], "check_of_the_search": "120 of these molecules, of up to 25 atoms, were drawn at random and calculated again from other starts, with twice the search. Of 63 main-group ones, 59 kept their ionisation energies and adiabatic affinity within 0.05 eV (about 0.5% of an ionisation energy), and in 1 a value changed by over 0.2 eV or only one search found the ion. Of 57 with a transition metal, 54 kept their ionisation energies and adiabatic affinity within 0.05 eV (about 0.5% of an ionisation energy), and in none a value changed by over 0.2 eV or only one search found the ion.", "check_in_a_second_code": "Psi4 1.11 repeated ωB97M-V's single points for 56 small molecules drawn at random, from its own first guess and with no search for the electronic state. Of 99 adiabatic ionisation energies and affinities, 88 agree within 0.02 eV (about 0.2% of an ionisation energy, or 1% of an affinity), and 9 differ by over 0.1 eV. In 8 of those Psi4's total energies are the higher, as they would be if it stopped in a higher state. The median difference is 0.3 meV. ", "doubts": ["Some of these results are doubtful; see the notes after them."], "ionisation": {"vertical_ionisation_energy": {"eV": {"ωB97M-V": 8.61, "PBE0-D3(BJ)": 8.68, "r²SCAN-D4": 8.73, "B2GP-PLYP-D3(BJ)": 8.58, "CCSD(T)": 8.67}, "agreement": "They agree on its sign, and span 0.15 eV (2% of ωB97M-V's).", "of_which_eV": {"spin–orbit": -0.13}}, "adiabatic_ionisation_energy": {"the_ion_is": "rearranged", "eV": {"ωB97M-V": 8.62, "PBE0-D3(BJ)": 8.57, "r²SCAN-D4": 8.69, "B2GP-PLYP-D3(BJ)": 8.55, "CCSD(T)": 8.5}, "agreement": "They agree on its sign, and span 0.19 eV (2% of ωB97M-V's).", "of_which_eV": {"zero-point": 0.07, "spin–orbit": 0.02}}, "the_ion's_relaxation_from_the_neutral's_structure_in_ωB97M-V_eV": -0.22, "the_orbital_that_is_emptied_in_ωB97M-V": {"percent_on": {"W 5d": 99}, "rms_radius_Å": 1.2, "without_that_electron_it_is_a": "triplet"}, "notes": ["WH3⁺ has 1 new H–H contact at a bonding distance (0.81 Å).", "A spectrum is unlikely to show the adiabatic value, since that form is so unlike the neutral, and a barrier may lie between them.", "In the search's def2-SVP, the lowest form with the neutral's bonds is a triplet 0.1 eV higher, which may not be a minimum."]}, "attachment": {"vertical_electron_affinity": {"eV": {"ωB97M-V": 0.43, "PBE0-D3(BJ)": 0.5, "r²SCAN-D4": 0.5, "B2GP-PLYP-D3(BJ)": 0.4, "CCSD(T)": 0.49}, "agreement": "They agree on its sign, and span 0.10 eV (23% of ωB97M-V's).", "of_which_eV": {"spin–orbit": 0.01}}, "adiabatic_electron_affinity": {"eV": {"ωB97M-V": 0.87, "PBE0-D3(BJ)": 0.89, "r²SCAN-D4": 0.84, "B2GP-PLYP-D3(BJ)": 0.8, "CCSD(T)": 0.94}, "agreement": "They agree on its sign, and span 0.14 eV (16% of ωB97M-V's).", "of_which_eV": {"zero-point": 0.11, "spin–orbit": -0.03}}, "anion's_vertical_detachment_energy": {"eV": {"ωB97M-V": 1.49, "PBE0-D3(BJ)": 1.52, "r²SCAN-D4": 1.51, "B2GP-PLYP-D3(BJ)": 1.43, "CCSD(T)": 1.51}, "agreement": "They agree on its sign, and span 0.09 eV (6% of ωB97M-V's).", "of_which_eV": {"spin–orbit": -0.01}}, "the_ion's_relaxation_from_the_neutral's_structure_in_ωB97M-V_eV": -0.38, "the_extra_electron's_orbital_in_the_relaxed_anion_in_ωB97M-V": {"percent_on": {"W 5d": 70, "H 1s": 20, "beyond the free atoms' filled and partly filled shells": 6}, "rms_radius_Å": 1.7, "without_that_electron_it_is_a": "quartet"}}, "breaking": {"a_threshold_is": "The least energy that an electron has to bring, for two parts at rest in their lowest forms. An ion can appear later than that, since no barrier or rate of breaking is calculated, and attachment happens only at the molecule's resonances, which aren't calculated either. A negative threshold means that the step gives out energy. To break a bond into neutrals or an ion pair, an electron usually has to excite the molecule first, which can take several eV more than the energy given. Only the breaks that are listed were calculated, and another, such as one within a ligand or the loss of H2 or HX, may need less.", "breaks": [{"parts": [{"species": "WH2", "name": "tungsten dihydride", "spins": {"WH2": "quintet", "WH2⁺": "sextet", "WH2⁻": "sextet"}, "in_ωB97M-V_eV": {"adiabatic ionisation energy, to WH2⁺ (rearranged)": 8.31, "adiabatic electron affinity": 0.74}, "notes": ["WH2⁺ has 1 new H–H contact at a bonding distance (0.80 Å).", "In the search's def2-SVP, the lowest form with the neutral's bonds is a quartet 0.1 eV higher, which may not be a minimum."]}, {"species": "H", "name": "hydrogen atom", "spins": {"H": "doublet", "H⁺": "singlet", "H⁻": "singlet"}, "in_ωB97M-V_eV": {"adiabatic ionisation energy": 13.45, "adiabatic electron affinity": 0.76}}], "thresholds": [{"bond dissociation energy at 0 K": "WH3 → WH2 + H", "eV": {"ωB97M-V": 2.93, "PBE0-D3(BJ)": 2.79, "r²SCAN-D4": 2.89, "B2GP-PLYP-D3(BJ)": 2.86, "CCSD(T)": 2.87}, "agreement": "They agree on its sign, and span 0.14 eV (5% of ωB97M-V's).", "of_which_eV": {"zero-point": -0.2, "spin–orbit": 0.02}}, {"dissociative ionisation": "e⁻ + WH3 → WH2⁺ (rearranged) + H + 2 e⁻", "eV": {"ωB97M-V": 11.24, "PBE0-D3(BJ)": 11.12, "r²SCAN-D4": 11.31, "B2GP-PLYP-D3(BJ)": 11.12, "CCSD(T)": 11.06}, "agreement": "They agree on its sign, and span 0.25 eV (2% of ωB97M-V's).", "of_which_eV": {"zero-point": -0.11, "spin–orbit": 0.05}, "dissociation_energy_of_WH3⁺_into_these_in_ωB97M-V_eV": 2.62}, {"dissociative ionisation": "e⁻ + WH3 → WH2 + H⁺ + 2 e⁻", "eV": {"ωB97M-V": 16.38, "PBE0-D3(BJ)": 16.43, "r²SCAN-D4": 16.49, "B2GP-PLYP-D3(BJ)": 16.44, "CCSD(T)": 16.47}, "agreement": "They agree on its sign, and span 0.11 eV (1% of ωB97M-V's).", "of_which_eV": {"zero-point": -0.2, "spin–orbit": 0.02}, "dissociation_energy_of_WH3⁺_into_these_in_ωB97M-V_eV": 7.76}, {"dissociative attachment": "e⁻ + WH3 → WH2⁻ + H", "eV": {"ωB97M-V": 2.19, "PBE0-D3(BJ)": 2.04, "r²SCAN-D4": 2.17, "B2GP-PLYP-D3(BJ)": 2.22, "CCSD(T)": 2.07}, "agreement": "They agree on its sign, and span 0.18 eV (8% of ωB97M-V's).", "of_which_eV": {"zero-point": -0.28, "spin–orbit": 0.07}, "dissociation_energy_of_WH3⁻_into_these_in_ωB97M-V_eV": 3.07}, {"dissociative attachment": "e⁻ + WH3 → WH2 + H⁻", "eV": {"ωB97M-V": 2.17, "PBE0-D3(BJ)": 2.21, "r²SCAN-D4": 2.21, "B2GP-PLYP-D3(BJ)": 2.35, "CCSD(T)": 2.15}, "agreement": "They agree on its sign, and span 0.20 eV (9% of ωB97M-V's).", "of_which_eV": {"zero-point": -0.2, "spin–orbit": 0.02}, "dissociation_energy_of_WH3⁻_into_these_in_ωB97M-V_eV": 3.04}, {"ion pair": "e⁻ + WH3 → WH2⁺ (rearranged) + H⁻ + e⁻", "eV": {"ωB97M-V": 10.48, "PBE0-D3(BJ)": 10.54, "r²SCAN-D4": 10.63, "B2GP-PLYP-D3(BJ)": 10.62, "CCSD(T)": 10.34}, "agreement": "They agree on its sign, and span 0.29 eV (3% of ωB97M-V's).", "of_which_eV": {"zero-point": -0.11, "spin–orbit": 0.05}}]}], "notes": ["In ωB97M-V the lowest dissociative ionisation here is e⁻ + WH3 → WH2⁺ (rearranged) + H + 2 e⁻, at 11.24 eV. It's the lowest in the other methods too.", "Of the thresholds given, the lowest whose ion keeps its own bonds is e⁻ + WH3 → WH2 + H⁺ + 2 e⁻, at 16.38 eV.", "In ωB97M-V the lowest dissociative attachment here is e⁻ + WH3 → WH2 + H⁻, at 2.17 eV. Another is lower in PBE0-D3(BJ), r²SCAN-D4, B2GP-PLYP-D3(BJ) and CCSD(T)."]}, "structures": [{"species": "WH3", "spin": "quartet", "⟨S²⟩_in_ωB97M-V": 3.77, "spins_relaxed": ["doublet", "quartet"], "starts_relaxed": {"by the learned potential": 22, "by DFT": 10}, "in_ωB97X-D3(BJ)": {"parts": [{"part": "W", "count": 1, "Hirshfeld_charge_e": 0.37, "Hirshfeld_spin": 2.92}, {"part": "H", "count": 3, "distances_Å": {"W–H": 1.715}, "Hirshfeld_charge_e": -0.12, "Hirshfeld_spin": 0.03}], "angles_degrees": {"H–W–H": [112, 113]}, "zero_point_energy_eV": 0.479, "harmonic_wavenumbers_cm⁻¹": "418 697 698 1963 1963 1995", "atoms_Å": "W 0.000 0.000 0.000; H -1.187 -0.350 -1.187; H -0.659 0.778 1.379; H 1.343 0.846 -0.650"}}, {"species": "WH3⁺", "spin": "quintet", "⟨S²⟩_in_ωB97M-V": 6.01, "spins_relaxed": ["singlet", "triplet", "quintet"], "electronic_energies_of_other_low_spins_over_this_one_eV": {"triplet": {"ωB97M-V": 0.1, "PBE0-D3(BJ)": 0.25, "r²SCAN-D4": 0.21, "B2GP-PLYP-D3(BJ)": 0.16}, "singlet": {"ωB97M-V": 0.43, "PBE0-D3(BJ)": 0.6, "r²SCAN-D4": 0.5, "B2GP-PLYP-D3(BJ)": 0.49, "note": "This is a mixture of spins (⟨S²⟩ is 1.00 in ωB97M-V), so the pure singlet's gap may differ much."}}, "starts_relaxed": {"by the learned potential": 26, "by DFT": 19}, "in_ωB97X-D3(BJ)": {"parts": [{"part": "W", "count": 1, "Hirshfeld_charge_e": 0.82, "Hirshfeld_spin": 3.84}, {"part": "H", "count": 1, "distances_Å": {"W–H": 1.901}, "Hirshfeld_charge_e": 0.12, "Hirshfeld_spin": 0.06}, {"part": "H", "count": 1, "distances_Å": {"W–H": 1.92}, "Hirshfeld_charge_e": 0.1, "Hirshfeld_spin": 0.07}, {"part": "H", "count": 1, "distances_Å": {"W–H": 1.677}, "Hirshfeld_charge_e": -0.04, "Hirshfeld_spin": 0.03}], "angles_degrees": {"H–W–H": [24, 66, 90]}, "zero_point_energy_eV": 0.551, "harmonic_wavenumbers_cm⁻¹": "361 362 1041 1508 2088 3528", "atoms_Å": "W 0.000 0.000 0.000; H -1.609 0.643 -0.783; H -1.868 0.439 -0.048; H 0.171 0.528 -1.582"}}, {"species": "WH3⁻", "spin": "quintet", "⟨S²⟩_in_ωB97M-V": 6.02, "spins_relaxed": ["singlet", "triplet", "quintet"], "electronic_energies_of_other_low_spins_over_this_one_eV": {"triplet": {"ωB97M-V": 0.5, "PBE0-D3(BJ)": 0.62, "r²SCAN-D4": 0.55, "B2GP-PLYP-D3(BJ)": 0.55}}, "starts_relaxed": {"by the learned potential": 54, "by DFT": 21}, "in_ωB97X-D3(BJ)": {"parts": [{"part": "W", "count": 1, "Hirshfeld_charge_e": -0.28, "Hirshfeld_spin": 3.82}, {"part": "H", "count": 1, "distances_Å": {"W–H": 1.875}, "Hirshfeld_charge_e": -0.27, "Hirshfeld_spin": 0.05}, {"part": "H", "count": 2, "distances_Å": {"W–H": 1.788}, "Hirshfeld_charge_e": -0.23, "Hirshfeld_spin": 0.07}], "angles_degrees": {"H–W–H": [90, 135]}, "zero_point_energy_eV": 0.371, "harmonic_wavenumbers_cm⁻¹": "313 349 578 1431 1615 1706", "atoms_Å": "W 0.000 0.000 0.000; H -1.115 -0.888 -1.218; H -0.152 0.544 1.697; H 1.664 0.652 -0.050"}}], "notes_on_the_results": {"doubts": ["The triplet of WH3⁺ lies too close to its quintet to be sure of its spin."]}, "run_times": ["search over shapes, conformers and spins, with the learned potential OrbMol-v2, 2 runs (3 to 4 atoms): 12 s each on 4 vCPUs (AMD EPYC, Intel Xeon).", "ωB97X-D3(BJ) relaxations of a neutral species, with its vibrations, and its single points in four functionals and with spin–orbit coupling, and its ions at that structure, its Hartree–Fock orbitals and its dipole in small fields, in PySCF, 3 runs (1 to 4 atoms): 6 to 332 s each on 4 vCPUs (AMD EPYC).", "CCSD(T) in a quadruple-zeta basis, in PySCF, 9 runs (1 to 4 atoms): 4 to 168 s each on 4 vCPUs (AMD EPYC, Intel Xeon).", "search over the ions' shapes, conformers and spins, with the learned potential OrbMol-v2, 2 runs (3 to 4 atoms): 19 to 22 s each on 4 vCPUs (AMD EPYC).", "ωB97X-D3(BJ) relaxations of a cation, with its vibrations, and its single points in four functionals and with spin–orbit coupling, in PySCF, 3 runs (1 to 4 atoms): 4 to 240 s each on 4 vCPUs (AMD EPYC).", "ωB97X-D3(BJ) relaxations of an anion, with its vibrations, and its single points in four functionals and with spin–orbit coupling, in PySCF, 3 runs (1 to 4 atoms): 4 to 282 s each on 4 vCPUs (AMD EPYC)."]}